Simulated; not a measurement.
{"material": "amorphous Ta₄₄Si₃₁Hf₂₅ oxide", "family": "amorphous high-κ oxides", "design": {"base": "Ta", "second": "Si", "second_percent": 31, "third": "Hf", "third_percent": 25, "fourth": null, "fourth_percent": 0, "nitrogen": 0}, "nominal_atomic_percent": {"Hf": 7.76, "O": 68.94, "Si": 9.63, "Ta": 13.66}, "method": "One cell of this glass, which learned potentials quenched from the melt and DFT then relaxed. One cell's values scatter about the glass's. Springs kept the hot anions from pairing. So fast a quench leaves more disorder than a real glass has, and the composition may really crystallise or unmix. VASP then calculated the cells in r²SCAN+rVV10 at one k-point, without spin. A cell counts as relaxed if no force is over 0.15 eV/Å. A learned potential proposes how the ions follow a strain or a field, and directions in which it slides are pinned. That can leave one cell's modulus a fifth too high. The moduli are Voigt's averages, an upper bound. Neighbours are counted within 1.32 times the cation's usual distance to its three nearest anions, and their means are over the cations. The mean bond length averages each kind of bond's median. The formation energy is from the elements' crystals and molecules, whose runs had their own cutoff and k-meshes, with no correction. The electrons' responses are plain r²SCAN's. The spectrum is of independent electrons on a finer mesh, with the empty bands raised by HSE06's shift. Tauc's line is fitted where α is 30,000 to 200,000 per cm, and no gap is given where it ends well below the cells' lowest transitions. The index is at 633 nm, from ε∞ in a finite field, with that spectrum's dispersion.", "check_against_measurements": {"summary": "Against measurements on dense films and bulk glasses of oxides and oxynitrides, this method's mean error, and its root-mean-square error in a change, were: density 1% low and 5% (45 cases); Young's modulus 18% low and 21% (29 cases); index 1% high and 3% (34 cases); dielectric constant κ 3% low and 37% (76 cases); Tauc gap 13% low and 23% (31 cases, and 1 with no value). Over amorphous materials of all sorts, they were 1% high and 2% for 50 bond lengths, and 1% high and 13% for 53 coordination numbers. No formation energy or thermal conductivity was compared.", "properties": {"density": {"bar": "met", "least_change_taken_as_resolved": "12%"}, "Young's modulus": {"bar": "missed, with an error in a change of 21% (23% among films), against a bar of 11% and 64% for predicting no change", "least_change_taken_as_resolved": "26%"}, "refractive index": {"bar": "missed, with an error in a change of 4.1% among films, against a bar of 3.5% and 19% for predicting no change", "least_change_taken_as_resolved": "7%"}, "dielectric constant κ": {"bar": "missed, with an error in a change of 37% (45% among films), against a bar of 15% and 90% for predicting no change", "least_change_taken_as_resolved": "57%"}, "Tauc gap": {"bar": "missed, with an error in a change of 23%, against a bar of 9% and 39% for predicting no change", "least_change_taken_as_resolved": "26%"}, "mean bond length": {"bar": "missed, with an error in a change of 2.7% among films, against a bar of 2% and 22% for predicting no change", "least_change_taken_as_resolved": "4%"}, "mean coordination number": {"bar": "missed, with an error in a change of 13% (15% among films), against a bar of 10% and 69% for predicting no change", "least_change_taken_as_resolved": "17%"}}}, "atoms_in_the_cell": {"Hf": 8, "O": 71, "Si": 10, "Ta": 14}, "density_g_per_cm3": 5.966, "youngs_modulus_gpa": 79.537, "mean_coordination": 5.062, "mean_bond_length_angstrom": 1.886, "formation_energy_ev_per_atom": -3.144, "bulk_modulus_gpa": 55.937, "shear_modulus_gpa": 31.487, "failures": [], "structure_from_the_learned_potential": {"cubic_cell_side_angstrom": 11.503, "positions_angstrom": {"Hf": [[9.99, 9.902, 0.146], [8.179, 11.339, 5.578], [8.539, 5.679, 6.3], [2.358, 6.135, 7.78], [2.693, 0.29, 8.845], [7.267, 4.904, 1.033], [4.401, 5.832, 10.936], [9.975, 6.586, 0.384]], "O": [[7.24, 1.913, 4.618], [7.015, 10.872, 3.562], [9.609, 10.219, 4.771], [0.109, 2.529, 2.556], [0.316, 6.109, 7.436], [1.742, 2.069, 8.839], [2.881, 10.158, 6.76], [0.985, 2.69, 11.243], [11.348, 7.582, 4.336], [10.002, 1.795, 0.36], [5.752, 2.18, 9.434], [2.756, 4.736, 6.157], [4.772, 11.139, 2.507], [9.314, 3.012, 3.526], [6.169, 11.104, 8.728], [6.86, 6.799, 6.13], [7.153, 9.231, 10.224], [8.842, 8.378, 0.848], [7.79, 1.497, 2.098], [4.5, 9.229, 4.991], [8.459, 1.028, 9.611], [9.949, 5.067, 5.043], [5.259, 3.429, 5.543], [6.891, 8.105, 3.886], [3.499, 1.095, 10.537], [5.52, 4.222, 11.419], [3.849, 10.165, 9.699], [3.985, 5.554, 3.484], [10.661, 3.34, 7.837], [4.393, 8.052, 2.546], [3.795, 5.883, 9.075], [11.011, 8.309, 10.733], [7.654, 3.913, 6.387], [1.703, 7.767, 8.923], [1.355, 0.656, 6.639], [10.741, 0.766, 8.369], [9.825, 1.225, 5.863], [0.576, 5.205, 3.307], [11.332, 7.191, 1.708], [2.0, 0.734, 1.716], [10.981, 8.909, 7.36], [3.008, 7.484, 6.425], [1.165, 10.508, 9.33], [7.904, 3.4, 11.32], [8.642, 10.99, 7.448], [5.265, 7.724, 10.457], [10.682, 5.428, 10.441], [3.206, 6.212, 0.962], [11.267, 11.132, 0.978], [2.075, 7.311, 3.11], [4.182, 0.934, 7.691], [0.799, 10.021, 5.173], [3.291, 3.685, 10.593], [6.005, 6.521, 1.052], [6.383, 9.401, 1.445], [9.047, 7.765, 5.628], [5.009, 8.733, 7.552], [9.205, 5.772, 8.102], [0.354, 2.996, 5.364], [8.355, 11.069, 0.631], [7.998, 6.421, 10.996], [6.628, 1.485, 6.948], [7.128, 9.64, 5.915], [1.341, 4.569, 9.158], [9.882, 10.283, 9.702], [4.339, 2.139, 1.533], [3.08, 2.702, 3.861], [2.814, 0.091, 4.419], [6.887, 3.881, 2.749], [9.105, 5.354, 1.628], [6.232, 0.986, 0.219]], "Si": [[3.424, 6.74, 2.46], [9.388, 11.497, 8.748], [1.975, 11.014, 5.664], [7.802, 2.662, 3.227], [0.541, 6.823, 3.076], [1.846, 3.238, 9.948], [5.676, 1.062, 8.255], [3.827, 8.84, 6.441], [7.443, 8.144, 5.457], [6.687, 2.761, 5.935]], "Ta": [[8.224, 1.624, 11.364], [0.273, 1.522, 1.049], [4.724, 2.364, 11.116], [5.421, 9.407, 9.252], [11.242, 1.799, 6.852], [10.947, 3.852, 4.013], [10.885, 5.041, 8.62], [3.742, 4.18, 4.75], [0.314, 8.919, 9.095], [7.001, 7.924, 0.082], [3.409, 1.043, 2.795], [5.499, 9.255, 3.41], [10.749, 8.932, 5.471], [6.764, 11.291, 1.715]]}}, "structure_relaxed_by_dft": {"cubic_cell_side_angstrom": 11.439, "positions_angstrom": {"Hf": [[9.941, 9.819, 0.204], [8.122, 11.311, 5.534], [8.471, 5.677, 6.297], [2.306, 6.08, 7.757], [2.654, 0.283, 8.71], [7.242, 4.864, 1.002], [4.35, 5.786, 10.874], [9.922, 6.539, 0.442]], "O": [[7.177, 1.878, 4.56], [7.021, 10.819, 3.524], [9.525, 10.182, 4.695], [0.096, 2.534, 2.535], [0.241, 6.134, 7.452], [1.725, 2.093, 8.719], [2.844, 10.078, 6.731], [0.992, 2.639, 11.161], [11.302, 7.542, 4.393], [9.955, 1.751, 0.286], [5.754, 2.158, 9.352], [2.694, 4.677, 6.167], [4.785, 11.088, 2.495], [9.253, 2.993, 3.558], [6.176, 10.998, 8.652], [6.778, 6.773, 6.108], [7.138, 9.116, 10.122], [8.775, 8.322, 0.902], [7.772, 1.502, 2.036], [4.441, 9.134, 4.955], [8.423, 1.018, 9.457], [9.9, 5.079, 5.046], [5.215, 3.38, 5.53], [6.885, 8.052, 3.843], [3.459, 1.113, 10.406], [5.514, 4.194, 11.309], [3.826, 10.139, 9.599], [3.966, 5.555, 3.507], [10.565, 3.319, 7.836], [4.407, 8.028, 2.504], [3.796, 5.848, 8.993], [10.946, 8.225, 10.705], [7.631, 3.888, 6.319], [1.731, 7.743, 8.9], [1.407, 0.668, 6.623], [10.73, 0.697, 8.306], [9.766, 1.238, 5.861], [0.598, 5.213, 3.296], [11.239, 7.241, 1.766], [2.008, 0.715, 1.683], [10.96, 8.914, 7.339], [2.926, 7.404, 6.361], [1.167, 10.464, 9.356], [7.891, 3.392, 11.199], [8.653, 10.817, 7.361], [5.192, 7.696, 10.44], [10.642, 5.362, 10.463], [3.172, 6.163, 0.98], [11.187, 11.048, 1.067], [2.081, 7.34, 3.11], [4.189, 0.915, 7.604], [0.767, 10.028, 5.1], [3.274, 3.689, 10.529], [5.957, 6.458, 1.046], [6.358, 9.352, 1.422], [8.972, 7.763, 5.664], [4.958, 8.616, 7.498], [9.076, 5.738, 8.133], [0.366, 3.001, 5.343], [8.306, 11.016, 0.561], [7.979, 6.367, 10.974], [6.651, 1.44, 6.89], [7.001, 9.628, 5.838], [1.316, 4.568, 9.116], [9.844, 10.206, 9.689], [4.342, 2.134, 1.503], [3.032, 2.705, 3.814], [2.853, 0.086, 4.396], [6.828, 3.854, 2.721], [9.086, 5.264, 1.674], [6.2, 0.989, 0.181]], "Si": [[3.421, 6.73, 2.465], [9.363, 11.372, 8.668], [1.974, 10.959, 5.617], [7.76, 2.644, 3.189], [0.554, 6.837, 3.104], [1.833, 3.222, 9.877], [5.679, 1.02, 8.187], [3.769, 8.743, 6.397], [7.368, 8.12, 5.436], [6.656, 2.734, 5.889]], "Ta": [[8.178, 1.605, 11.213], [0.264, 1.495, 1.048], [4.701, 2.35, 11.017], [5.376, 9.321, 9.18], [11.203, 1.812, 6.844], [10.883, 3.865, 3.997], [10.771, 5.027, 8.624], [3.697, 4.163, 4.752], [0.32, 8.875, 9.085], [6.947, 7.885, 0.101], [3.399, 1.062, 2.774], [5.489, 9.231, 3.412], [10.667, 8.925, 5.46], [6.737, 11.245, 1.684]]}}, "run_times": ["melt and quench on the learned potential PET-MAD-S 1.6 (with VASP's single points, to correct its pressure), 6 runs (100 to 103 atoms): 5,819 to 7,727 s each on 4 vCPUs (AMD EPYC).", "r²SCAN+rVV10 relaxation in VASP, 6 runs (100 to 103 atoms): 383 to 1,268 s each on 16 vCPUs (AMD EPYC, Intel Xeon).", "r²SCAN response to a field in VASP, 4 runs (100 to 103 atoms): 1,193 to 2,614 s each on 16 vCPUs (AMD EPYC, Intel Xeon).", "r²SCAN+rVV10 force constants in VASP, 4 runs (100 to 103 atoms): 547 to 657 s each on 16 vCPUs (AMD EPYC, Intel Xeon).", "r²SCAN+rVV10 elastic constants in VASP, 6 runs (100 to 103 atoms): 867 to 1,667 s each on 16 vCPUs (AMD EPYC).", "HSE06 levels in VASP, 4 runs (100 to 103 atoms): 187 to 745 s each on 16 vCPUs (AMD EPYC).", "r²SCAN optical spectrum in VASP, 4 runs (100 to 103 atoms): 476 to 848 s each on 16 vCPUs (AMD EPYC, Intel Xeon).", "r²SCAN response to a field in VASP (again, by damped steps, as the Born charges had missed their sum rule) (103 atoms): 3,366 s on 16 vCPUs (AMD EPYC)."]}